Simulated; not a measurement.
{"subject": "A step of wet etching: the Si–O bond of Si(OH)₃–OSi(OH)₂F, attacked in water by water, helped by H₃PO₄, with 3 further water molecules", "context": "The cluster is a free molecule that stands for one site of SiO₂, with no lattice to hold it. The etchant is met in hot phosphoric acid. Clusters and etchants are crossed systematically, so this needn't be a workable etch, and one step's rate isn't a film's etch rate.", "cluster_smiles": "O[Si](O)(F)[O:2][Si:1](O)(O)O", "etchant_smiles": "[OH2:3].OP(O)(O)=O", "numbered_atoms": "1 is the centre, 2 leaves it, and 3 or an atom like it attacks. Protons on N, O, S and halogens are free to move, so the names are of the starting forms.", "total_charge": 0, "method": {"search": "A learned potential (OrbMol-v2), with a correction for the solvent that we fitted to DFT, searched at random for the complexes, intermediates and saddles, with protons passing directly or by way of the other molecules. It kept only paths on which the named etchant breaks the named bond, though a water may bind the centre too, and which leave the cluster's other bonds whole. So an attack by another of the molecules, on another bond or on a capping group may be faster. Most of that search ran on a quicker network that we taught to copy the potential, which then refined the lowest. All structures are closed shells, so no path by way of radicals, or of the solid's own electrons and holes, was searched.", "structures_and_vibrations": "B3LYP-D4 in PySCF, in a C-PCM continuum of water with SMD's radii (but at least 2 Å for metals), then converged the lowest candidates, followed each saddle downhill to both its ends by relaxations in short steps, and gave the vibrations, by differences of its forces. Its basis is def2-SVP on H to F, and def2-TZVP on heavier atoms without the main groups' f functions, with diffuse functions on N, chalcogens and halogens. Every structure, vibration and energy here is from DFT or beyond. ", "energies": "Final energies are single points by PySCF, in the def2-TZVPD basis with density fitting, in SMD's continuum of water at 25 °C, with SMD18's radii for Br and I and at least 2 Å for each metal. Elements past Kr have def2's scalar-relativistic core potentials, and there is no other relativity, no spin–orbit coupling and no counterpoise correction. The second continuum is C-PCM, with 1.2 times the van der Waals radii (1.32 Å for H, and at least 2.4 Å for metals) and no surface tensions. The values in a vacuum are on the same structures. There most ions with two or more negative charges don't bind their last electrons, which only the basis holds in. CCSD(T) is a composite estimate of its basis limit in a vacuum, with ωB97M-V's solvation energy added: Hartree–Fock in quadruple zeta, MP2's correlation extrapolated from triple and quadruple zeta (both by PySCF), and Psi4's DLPNO-CCSD(T) less its local MP2 in triple zeta, with its normal cut-offs, but for a tight one on pairs and looser ones on triples. The bases are jun-cc-pV(n+d)Z for H, B to F and Al to Cl, cc-pwCVnZ for the d block, and aug-cc-pwCVnZ less its highest diffuse shell for the heavier p block, with core potentials from Cu on. The d block's outer cores and the heavier p block's d shells are correlated, and other cores are frozen. On 14 small reactions of ours, the local approximation was 0.014 eV (0.6% of their mean size) from canonical CCSD(T) on average, and at most 0.04 eV (3%), and bound every complex a little too weakly. ωB97M-V was repeated in def2-QZVPPD, as a check of the basis. Psi4 repeated ωB97M-V as a second code, with PCMSolver's IEF-PCM on the same spheres, in the median of five tilings. It began from PySCF's orbitals in a small basis, and took from PySCF SMD's surface tensions and any core potentials' integrals.", "charges_and_bond_orders": "Charges, Wiberg's bond orders (both in intrinsic atomic orbitals) and frontier levels are ωB97M-V's in SMD. Atoms are numbered by their lines in that point's own structure, and angles are in degrees.", "free_energies": "A free energy adds to each method's energy the zero-point and thermal terms of a rigid rotor and harmonic oscillator, with Grimme's free-rotor entropy for soft modes, at 1 mol/L. Each state is the lowest arrangement that was found for it, with no symmetry number or entropy of conformers, so values are for one bond. Changes of conformer and of hydrogen bonds, the moves of protons away from an intermediate's centre or within the reactants' and products' complexes, and a metal's uptake of water are all taken to be fast.", "barriers_and_rates": "The barrier is the largest rise in free energy along the path, from the separate reactants, their complex, or any intermediate that is reached before that rise's top. B3LYP-D4, with estimated thermal terms, judges which minima off the path are so reached. But where such a minimum seemed deep enough to raise the barrier, and its way in lay within about 30 kJ/mol of that top, ωB97M-V at 25 °C settles it for all methods. Every method's barrier is along the path that is lowest by ωB97M-V, which needn't be its own lowest. Rates are Eyring's, with no tunnelling or recrossing. The continuum is that of pure water at 25 °C at every temperature, which is a rough stand-in for a hot or concentrated bath, and its own entropy is counted in the energy. Bringing molecules together costs a gas's entropy here, so a barrier from the separate reactants probably grows too fast with temperature, by roughly 15 kJ/mol in 100 K, and these rates give no reliable activation energy."}, "known_errors": "These calculations missed their check against measurements, in every method. On 31 measured rates of molecules in water, ωB97M-V's barriers are 13 kJ/mol (17%) off on average, which is over a hundredfold in rate. It orders 49 of 53 clearly different pairs of molecules' rates rightly, but its differences are about as far off as the measured ones are large. Against 19 etch rates of Si, Ge and their compounds, each taken as one site's barrier, it's 27 kJ/mol (30%) off, and orders only 16 of 21 clear pairs rightly, so it doesn't predict selectivities. Its 22 activation energies are 30 kJ/mol (51%) too low on average. No molecule tested an oxidation, fluoride's attack on Si, or any bond of Si or Ge but Si–O, and nothing tested HfO₂, ZrO₂, a low-k film or any III–V compound but AlN. For Si–O bonds, ωB97M-V's barriers are 13 kJ/mol (19%) too high on average for four methylsiloxanes with H₃O⁺ and OH⁻, but 30 (30%) too low against six etch rates of silica. Water's own path also runs in such a bath, so a barrier above water's doesn't mean that this etchant slows the step. In our own tests, three new searches in place of the one, with an earlier and less thorough way of following them up, moved 102 barriers by 4 kJ/mol (6%) on average, 13 of them by over 10, and by at most 26. Converging and vibrating the structures again in a triple-zeta basis on every atom moved 21 smaller cases' barriers by 1.2 kJ/mol (1.4%) on average, and by at most 4. The forces leave out the grid's response. Adding it, on a finer grid, moved 34 structures' free energies by 0.3 kJ/mol on average (0.4% of a typical barrier), and by at most 3.", "separate_reactants": {"about": "The zero of every level is the cluster alone at 1 mol/L, and the etchant together with its waters at 1 mol/L, each in the continuum.", "cluster": {"centre": "Si2", "centre's_charge": 1.98, "centre's_neighbours": [{"atoms": "Si2–O5", "group": "O(Si), which leaves", "length_ang": 1.629, "bond_order": 0.68, "charge": -1.03, "hydrogen_bonds_accepted": 0}, {"atoms": "Si2–O1", "group": "OH", "length_ang": 1.629, "bond_order": 0.76, "charge": -0.91, "hydrogen_bonds_accepted": 0, "angle_from_the_leaving_atom": 112}, {"atoms": "Si2–O3", "group": "OH", "length_ang": 1.634, "bond_order": 0.76, "charge": -0.91, "hydrogen_bonds_accepted": 0, "angle_from_the_leaving_atom": 104}, {"atoms": "Si2–O4", "group": "OH", "length_ang": 1.628, "bond_order": 0.76, "charge": -0.91, "hydrogen_bonds_accepted": 0, "angle_from_the_leaving_atom": 111}], "highest_filled_eV": -11.588, "lowest_empty_eV": 0.46, "imaginary_modes_counted_as_real_per_cm": ["20i"]}, "etchant_with_its_waters": {"molecules": "H₃PO₄ + 4 H₂O", "highest_filled_eV": -11.133}}, "mechanism": "associative: the centre takes a new group, and the bond breaks afterwards", "lowest_path_found": [{"point": "the reactants' complex", "molecules": "Si₂H₅O₆F + H₃PO₄ + 4 H₂O", "free_energy_at_25_C_kJ_per_mol": {"ωB97M-V": 5.7, "PBE0-D3(BJ)": -6.3, "r²SCAN-D4": -6.6, "LC-ωPBE-D3(BJ)": 4.0, "ωB97M-V in C-PCM": 6.1}, "energy_without_thermal_terms_by_ωB97M-V_kJ_per_mol": -75.2, "centre": "Si6", "centre's_charge": 1.96, "centre's_neighbours": [{"atoms": "Si6–O5", "group": "O(Si), which leaves", "length_ang": 1.633, "bond_order": 0.69, "charge": -1.02, "hydrogen_bonds_accepted": 0}, {"atoms": "Si6–O7", "group": "OH", "length_ang": 1.629, "bond_order": 0.77, "charge": -0.93, "hydrogen_bonds_accepted": 0, "angle_from_the_leaving_atom": 111}, {"atoms": "Si6–O8", "group": "OH", "length_ang": 1.624, "bond_order": 0.78, "charge": -0.9, "hydrogen_bonds_accepted": 0, "angle_from_the_leaving_atom": 112}, {"atoms": "Si6–O9", "group": "OH", "length_ang": 1.643, "bond_order": 0.73, "charge": -0.9, "hydrogen_bonds_accepted": 1, "angle_from_the_leaving_atom": 108}]}, {"point": "saddle 1", "what": "Between the two ends of its descents, Si6–O10 forms.", "unstable_mode_per_cm": "136i", "that_mode_mostly_changes": ["Si6–O10"], "free_energy_at_25_C_kJ_per_mol": {"ωB97M-V": 59.5, "PBE0-D3(BJ)": 55.9, "r²SCAN-D4": 53.2, "LC-ωPBE-D3(BJ)": 60.3, "ωB97M-V in C-PCM": 53.2}, "energy_without_thermal_terms_by_ωB97M-V_kJ_per_mol": -16.1, "centre": "Si6", "centre's_charge": 1.91, "centre's_neighbours": [{"atoms": "Si6–O5", "group": "O(Si), which leaves", "length_ang": 1.642, "bond_order": 0.68, "charge": -1.02, "hydrogen_bonds_accepted": 0}, {"atoms": "Si6–O7", "group": "OH", "length_ang": 1.71, "bond_order": 0.6, "charge": -0.85, "hydrogen_bonds_accepted": 1, "angle_from_the_leaving_atom": 101}, {"atoms": "Si6–O8", "group": "OH", "length_ang": 1.629, "bond_order": 0.8, "charge": -0.91, "hydrogen_bonds_accepted": 0, "angle_from_the_leaving_atom": 116}, {"atoms": "Si6–O9", "group": "OH", "length_ang": 1.665, "bond_order": 0.69, "charge": -0.85, "hydrogen_bonds_accepted": 1, "angle_from_the_leaving_atom": 115}, {"atoms": "Si6–O10", "group": "OH₂", "length_ang": 2.217, "bond_order": 0.25, "charge": -0.75, "hydrogen_bonds_accepted": 0, "angle_from_the_leaving_atom": 86}]}, {"point": "intermediate 1", "what": "an adduct", "molecules": "Si₂H₇O₇F + H₃PO₄ + 3 H₂O", "free_energy_at_25_C_kJ_per_mol": {"ωB97M-V": 58.2, "PBE0-D3(BJ)": 51.6, "r²SCAN-D4": 47.7, "LC-ωPBE-D3(BJ)": 55.5, "ωB97M-V in C-PCM": 53.8}, "energy_without_thermal_terms_by_ωB97M-V_kJ_per_mol": -18.8, "centre": "Si6", "centre's_charge": 1.9, "centre's_neighbours": [{"atoms": "Si6–O5", "group": "O(Si), which leaves", "length_ang": 1.657, "bond_order": 0.66, "charge": -1.02, "hydrogen_bonds_accepted": 0}, {"atoms": "Si6–O7", "group": "OH", "length_ang": 1.749, "bond_order": 0.56, "charge": -0.84, "hydrogen_bonds_accepted": 1, "angle_from_the_leaving_atom": 97}, {"atoms": "Si6–O8", "group": "OH", "length_ang": 1.647, "bond_order": 0.77, "charge": -0.91, "hydrogen_bonds_accepted": 0, "angle_from_the_leaving_atom": 116}, {"atoms": "Si6–O9", "group": "OH", "length_ang": 1.679, "bond_order": 0.67, "charge": -0.85, "hydrogen_bonds_accepted": 1, "angle_from_the_leaving_atom": 115}, {"atoms": "Si6–O10", "group": "OH₂", "length_ang": 1.954, "bond_order": 0.38, "charge": -0.72, "hydrogen_bonds_accepted": 0, "angle_from_the_leaving_atom": 90}]}, {"point": "saddle 2", "what": "Between the two ends of its descents, Si6–O5 breaks, H27 moves from O13 to O5 and H28 moves from O8 to O14.", "unstable_mode_per_cm": "556i", "that_mode_mostly_changes": ["O5–H27", "O13–H27"], "free_energy_at_25_C_kJ_per_mol": {"ωB97M-V": 66.9, "PBE0-D3(BJ)": 63.4, "r²SCAN-D4": 53.1, "LC-ωPBE-D3(BJ)": 64.9, "ωB97M-V in C-PCM": 65.4}, "energy_without_thermal_terms_by_ωB97M-V_kJ_per_mol": 0.7, "centre": "Si6", "centre's_charge": 1.88, "centre's_neighbours": [{"atoms": "Si6–O5", "group": "O(Si), which leaves", "length_ang": 1.927, "bond_order": 0.38, "charge": -0.94, "hydrogen_bonds_accepted": 1}, {"atoms": "Si6–O7", "group": "OH", "length_ang": 1.67, "bond_order": 0.7, "charge": -0.89, "hydrogen_bonds_accepted": 0, "angle_from_the_leaving_atom": 84}, {"atoms": "Si6–O8", "group": "OH", "length_ang": 1.695, "bond_order": 0.64, "charge": -0.85, "hydrogen_bonds_accepted": 1, "angle_from_the_leaving_atom": 85}, {"atoms": "Si6–O9", "group": "OH", "length_ang": 1.679, "bond_order": 0.69, "charge": -0.89, "hydrogen_bonds_accepted": 1, "angle_from_the_leaving_atom": 88}, {"atoms": "Si6–O10", "group": "OH", "length_ang": 1.714, "bond_order": 0.64, "charge": -0.95, "hydrogen_bonds_accepted": 0, "angle_from_the_leaving_atom": 177}], "other_changing_bonds": [{"atoms": "O5–H27", "length_ang": 1.232, "bond_order": 0.38}, {"atoms": "O8–H28", "length_ang": 1.449, "bond_order": 0.22}, {"atoms": "O13–H27", "length_ang": 1.17, "bond_order": 0.45}, {"atoms": "O14–H28", "length_ang": 1.052, "bond_order": 0.61}]}, {"point": "the products' complex", "molecules": "SiH₃O₃F + SiH₄O₄ + H₃PO₄ + 3 H₂O", "free_energy_at_25_C_kJ_per_mol": {"ωB97M-V": 24.1, "PBE0-D3(BJ)": 13.8, "r²SCAN-D4": 11.2, "LC-ωPBE-D3(BJ)": 25.4, "ωB97M-V in C-PCM": 26.5}, "energy_without_thermal_terms_by_ωB97M-V_kJ_per_mol": -58.7, "centre": "Si6", "centre's_charge": 1.96, "centre's_neighbours": [{"atoms": "Si6–O5", "group": "OH(Si), which leaves", "length_ang": 3.567, "bond_order": 0, "charge": -0.91, "hydrogen_bonds_accepted": 1}, {"atoms": "Si6–O7", "group": "OH", "length_ang": 1.644, "bond_order": 0.72, "charge": -0.88, "hydrogen_bonds_accepted": 1}, {"atoms": "Si6–O8", "group": "OH", "length_ang": 1.638, "bond_order": 0.72, "charge": -0.89, "hydrogen_bonds_accepted": 1}, {"atoms": "Si6–O9", "group": "OH", "length_ang": 1.629, "bond_order": 0.76, "charge": -0.91, "hydrogen_bonds_accepted": 1}, {"atoms": "Si6–O10", "group": "OH", "length_ang": 1.628, "bond_order": 0.77, "charge": -0.91, "hydrogen_bonds_accepted": 0}]}], "barrier": {"at_25_C_kJ_per_mol": {"ωB97M-V": 66.9, "PBE0-D3(BJ)": 69.6, "r²SCAN-D4": 59.7, "LC-ωPBE-D3(BJ)": 64.9, "ωB97M-V in C-PCM": 65.4}, "range_over_the_methods_kJ_per_mol": 9.9, "that_range_as_percent_of_ωB97M-V's_barrier": 15, "by_ωB97M-V_it_runs": "from the separate reactants to saddle 2", "its_parts_by_ωB97M-V_kJ_per_mol": {"energy_in_a_vacuum": -46.0, "the_continuum": 46.8, "zero_point_energy": 2.2, "thermal_enthalpy": -5.7, "minus_T_times_entropy": 69.6}, "the_same_rise_by_the_structures'_B3LYP-D4_kJ_per_mol": 66.8, "the_same_rise_in_repeats_kJ_per_mol": {"ωB97M-V/def2-QZVPPD": 73.6, "ωB97M-V by Psi4": 67.5}}, "rates": [{"celsius": 25, "barrier_by_ωB97M-V_kJ_per_mol": 66.9, "log10_of_the_rate_per_second_with_1_mol_per_L_of_etchant": {"ωB97M-V": 1.1, "PBE0-D3(BJ)": 0.6, "r²SCAN-D4": 2.3, "LC-ωPBE-D3(BJ)": 1.4, "ωB97M-V in C-PCM": 1.3}, "log10_of_the_dilute_rate_constant_from_the_separate_reactants_by_ωB97M-V_L_per_mol_s": 1.1}, {"celsius": 80, "barrier_by_ωB97M-V_kJ_per_mol": 79.7, "log10_of_the_rate_per_second_with_1_mol_per_L_of_etchant": {"ωB97M-V": 1.1, "PBE0-D3(BJ)": 1.6, "r²SCAN-D4": 3.1, "LC-ωPBE-D3(BJ)": 1.4, "ωB97M-V in C-PCM": 1.3}}, {"celsius": 160, "barrier_by_ωB97M-V_kJ_per_mol": 98.5, "log10_of_the_rate_per_second_with_1_mol_per_L_of_etchant": {"ωB97M-V": 1.1, "PBE0-D3(BJ)": 1.5, "r²SCAN-D4": 2.7, "LC-ωPBE-D3(BJ)": 1.3, "ωB97M-V in C-PCM": 1.2}}], "another_path": {"mechanism": "associative: the centre takes a new group, and the bond breaks afterwards", "points": ["the reactants' complex", "saddle 1", "intermediate 1", {"point": "saddle 3", "what": "Between the two ends of its descents, H24 moves from O10 to O17 and H31 moves from O17 to O18.", "unstable_mode_per_cm": "454i", "that_mode_mostly_changes": ["O18–H31", "O17–H31"], "free_energy_at_25_C_kJ_per_mol": {"ωB97M-V": 72.2, "PBE0-D3(BJ)": 63.5, "r²SCAN-D4": 54.8, "LC-ωPBE-D3(BJ)": 67.7, "ωB97M-V in C-PCM": 77.7}, "energy_without_thermal_terms_by_ωB97M-V_kJ_per_mol": -10.3, "centre": "Si6", "centre's_charge": 1.87, "centre's_neighbours": [{"atoms": "Si6–O5", "group": "O(Si), which leaves", "length_ang": 1.801, "bond_order": 0.49, "charge": -1.01, "hydrogen_bonds_accepted": 1}, {"atoms": "Si6–O7", "group": "OH", "length_ang": 1.678, "bond_order": 0.69, "charge": -0.88, "hydrogen_bonds_accepted": 1, "angle_from_the_leaving_atom": 90}, {"atoms": "Si6–O8", "group": "OH", "length_ang": 1.697, "bond_order": 0.64, "charge": -0.85, "hydrogen_bonds_accepted": 1, "angle_from_the_leaving_atom": 87}, {"atoms": "Si6–O9", "group": "OH", "length_ang": 1.69, "bond_order": 0.67, "charge": -0.88, "hydrogen_bonds_accepted": 1, "angle_from_the_leaving_atom": 89}, {"atoms": "Si6–O10", "group": "OH", "length_ang": 1.773, "bond_order": 0.55, "charge": -0.87, "hydrogen_bonds_accepted": 1, "angle_from_the_leaving_atom": 175}], "other_changing_bonds": [{"atoms": "O10–H24", "length_ang": 1.549, "bond_order": 0.18}, {"atoms": "O17–H24", "length_ang": 1.031, "bond_order": 0.65}, {"atoms": "O17–H31", "length_ang": 1.164, "bond_order": 0.47}, {"atoms": "O18–H31", "length_ang": 1.266, "bond_order": 0.37}]}, {"point": "intermediate 2", "what": "an adduct", "molecules": "Si₂H₆O₇F⁻ + H₃PO₄ + H₃O⁺ + 2 H₂O", "free_energy_at_25_C_kJ_per_mol": {"ωB97M-V": 71.2, "PBE0-D3(BJ)": 66.6, "r²SCAN-D4": 58.3, "LC-ωPBE-D3(BJ)": 69.3, "ωB97M-V in C-PCM": 74.9}, "energy_without_thermal_terms_by_ωB97M-V_kJ_per_mol": -17.7, "centre": "Si6", "centre's_charge": 1.87, "centre's_neighbours": [{"atoms": "Si6–O5", "group": "O(Si), which leaves", "length_ang": 1.809, "bond_order": 0.48, "charge": -1.01, "hydrogen_bonds_accepted": 1}, {"atoms": "Si6–O7", "group": "OH", "length_ang": 1.699, "bond_order": 0.64, "charge": -0.84, "hydrogen_bonds_accepted": 1, "angle_from_the_leaving_atom": 87}, {"atoms": "Si6–O8", "group": "OH", "length_ang": 1.675, "bond_order": 0.71, "charge": -0.89, "hydrogen_bonds_accepted": 0, "angle_from_the_leaving_atom": 88}, {"atoms": "Si6–O9", "group": "OH", "length_ang": 1.703, "bond_order": 0.64, "charge": -0.86, "hydrogen_bonds_accepted": 1, "angle_from_the_leaving_atom": 89}, {"atoms": "Si6–O10", "group": "OH", "length_ang": 1.751, "bond_order": 0.59, "charge": -0.9, "hydrogen_bonds_accepted": 1, "angle_from_the_leaving_atom": 175}]}, {"point": "saddle 4", "what": "Between the two ends of its descents, Si6–O5 breaks, H27 moves from O13 to O5 and H34 moves from O18 to O15.", "unstable_mode_per_cm": "610i", "that_mode_mostly_changes": ["O5–H27", "O13–H27"], "free_energy_at_25_C_kJ_per_mol": {"ωB97M-V": 73.0, "PBE0-D3(BJ)": 65.1, "r²SCAN-D4": 56.4, "LC-ωPBE-D3(BJ)": 69.4, "ωB97M-V in C-PCM": 69.6}, "energy_without_thermal_terms_by_ωB97M-V_kJ_per_mol": -1.0, "centre": "Si6", "centre's_charge": 1.88, "centre's_neighbours": [{"atoms": "Si6–O5", "group": "O(Si), which leaves", "length_ang": 1.931, "bond_order": 0.38, "charge": -0.93, "hydrogen_bonds_accepted": 1}, {"atoms": "Si6–O7", "group": "OH", "length_ang": 1.671, "bond_order": 0.7, "charge": -0.88, "hydrogen_bonds_accepted": 1, "angle_from_the_leaving_atom": 87}, {"atoms": "Si6–O8", "group": "OH", "length_ang": 1.69, "bond_order": 0.65, "charge": -0.84, "hydrogen_bonds_accepted": 1, "angle_from_the_leaving_atom": 84}, {"atoms": "Si6–O9", "group": "OH", "length_ang": 1.673, "bond_order": 0.7, "charge": -0.88, "hydrogen_bonds_accepted": 1, "angle_from_the_leaving_atom": 87}, {"atoms": "Si6–O10", "group": "OH", "length_ang": 1.724, "bond_order": 0.61, "charge": -0.9, "hydrogen_bonds_accepted": 1, "angle_from_the_leaving_atom": 175}], "other_changing_bonds": [{"atoms": "O5–H27", "length_ang": 1.212, "bond_order": 0.4}, {"atoms": "O13–H27", "length_ang": 1.192, "bond_order": 0.42}, {"atoms": "O15–H34", "length_ang": 1.071, "bond_order": 0.58}, {"atoms": "O18–H34", "length_ang": 1.425, "bond_order": 0.25}]}, "the products' complex"], "barrier_at_25_C_kJ_per_mol": {"ωB97M-V": 73.0, "PBE0-D3(BJ)": 72.9, "r²SCAN-D4": 64.9, "LC-ωPBE-D3(BJ)": 69.4, "ωB97M-V in C-PCM": 77.7}}, "net_reaction": {"about": "That bond's reaction with the neutral reagent, between separate molecules in the continuum with no explicit water, each at 1 mol/L but for water, which is pure. Against eight measured equilibria, ωB97M-V's net reactions are 28 kJ/mol (109%) too favourable for the four in which HF replaces a borate's OH, and 6 (47%) off on average for the rest.", "smiles": "O + O[Si](O)(O)O[Si](O)(O)F >> O[Si](O)(O)F + O[Si](O)(O)O", "free_energy_at_25_C_kJ_per_mol": {"ωB97M-V": 1.9, "PBE0-D3(BJ)": 2.2, "r²SCAN-D4": 1.5, "LC-ωPBE-D3(BJ)": 3.6, "CCSD(T)": 3.9, "ωB97M-V in C-PCM": 2.9}, "energy_without_thermal_terms_by_ωB97M-V_kJ_per_mol": 19.5}, "other_saddles_or_held_points": {"about": "These are the structures' own B3LYP-D4 energies, with no thermal terms, above the reactants' complex. None is on the paths above.", "list": [{"between": ["the products' complex", "an adduct"], "is_a_saddle": true, "energy_kJ_per_mol": 98.0, "changing_bonds_ang": ["O–Si 2.22"]}, {"between": ["intermediate 2", "an adduct"], "is_a_saddle": true, "energy_kJ_per_mol": 98.6, "changing_bonds_ang": ["O–H 1.20", "O–H 1.20", "O–H 1.05", "O–H 1.47"]}]}, "starts_in_the_search": 9133, "series": ["Si(OH)₃ bound to another Si through O, in which what changes is the group that leaves", "Si(OH)₃–OSi(OH)₂F with each etchant"], "structures_ang": {"the separate cluster": ["O -1.373 -2.008 1.056", "Si -1.193 -0.834 -0.059", "O -0.459 -1.336 -1.431", "O -2.723 -0.322 -0.278", "O -0.245 0.373 0.488", "Si 1.176 1.127 0.499", "O 1.483 1.993 -0.837", "O 2.341 0.025 0.709", "F 1.125 2.130 1.755", "H -0.593 -2.498 1.358", "H -0.848 -2.066 -1.935", "H -2.898 0.391 -0.910", "H 0.929 2.752 -1.075", "H 3.277 0.275 0.660"], "the reactants' complex": ["O 1.288 -1.962 -2.024", "Si 2.050 -1.229 -0.802", "O 1.400 -1.533 0.655", "F 3.519 -1.873 -0.799", "O 2.201 0.363 -1.047", "Si 2.137 1.897 -0.492", "O 2.104 1.926 1.136", "O 3.463 2.747 -0.893", "O 0.812 2.609 -1.152", "O -1.346 -1.426 -1.874", "O -2.034 2.119 1.396", "P -1.466 0.750 0.929", "O -2.615 -0.247 1.273", "O -1.342 0.861 -0.645", "O -0.149 0.395 1.552", "O -0.064 -3.799 1.250", "O -0.651 4.163 0.716", "O -2.288 -2.639 0.355", "H 0.305 -1.832 -2.075", "H 0.794 -0.840 1.049", "H 1.324 1.461 1.517", "H 3.680 2.886 -1.827", "H 0.016 2.040 -1.227", "H -1.917 -1.477 -2.657", "H -1.767 -1.993 -1.177", "H -1.469 2.949 1.167", "H -2.492 -1.213 0.966", "H -1.334 -0.014 -1.166", "H 0.548 -3.045 1.080", "H -0.022 -3.948 2.208", "H -0.049 3.791 0.034", "H -0.069 4.478 1.426", "H -3.054 -3.232 0.399", "H -1.513 -3.134 0.748"], "saddle 1": ["O -0.066 -2.548 1.432", "Si 0.759 -1.168 1.650", "O 2.104 -1.074 0.754", "F 1.225 -1.194 3.186", "O -0.144 0.159 1.485", "Si -1.074 1.062 0.476", "O -2.373 -0.007 0.173", "O -1.942 2.248 1.178", "O -0.610 1.018 -1.122", "O 0.578 2.539 0.531", "O -1.736 -2.259 -0.770", "P -1.212 -2.375 -2.246", "O -1.063 -0.918 -2.801", "O -2.348 -3.032 -3.133", "O -0.012 -3.237 -2.342", "O -0.439 4.150 2.506", "O 3.046 1.485 0.425", "O 2.423 -2.602 -1.327", "H -0.658 -2.615 0.651", "H 2.230 -1.668 -0.056", "H -2.092 -1.344 -0.431", "H -1.493 2.978 1.659", "H 0.148 1.565 -1.372", "H 0.511 3.173 1.275", "H 1.507 2.178 0.526", "H -3.017 -0.105 0.890", "H -0.860 -0.171 -2.148", "H -3.190 -2.543 -3.169", "H -0.578 5.102 2.383", "H -0.312 4.026 3.460", "H 2.816 0.528 0.480", "H 3.424 1.607 -0.459", "H 1.539 -2.820 -1.718", "H 2.905 -2.139 -2.029"], "intermediate 1": ["O -0.059 -2.561 1.419", "Si 0.749 -1.176 1.663", "O 2.097 -1.057 0.766", "F 1.217 -1.229 3.199", "O -0.157 0.147 1.516", "Si -0.982 1.129 0.467", "O -2.294 0.028 0.112", "O -1.999 2.230 1.148", "O -0.511 0.999 -1.139", "O 0.442 2.460 0.605", "O -1.718 -2.209 -0.756", "P -1.193 -2.359 -2.221", "O -1.034 -0.913 -2.807", "O -2.331 -3.028 -3.101", "O 0.005 -3.227 -2.314", "O -0.386 4.105 2.528", "O 2.870 1.537 0.338", "O 2.436 -2.617 -1.291", "H -0.662 -2.604 0.643", "H 2.235 -1.664 -0.031", "H -2.033 -1.242 -0.409", "H -1.618 2.991 1.628", "H 0.252 1.523 -1.424", "H 0.371 3.094 1.363", "H 1.400 2.143 0.524", "H -2.954 -0.049 0.817", "H -0.813 -0.165 -2.157", "H -3.177 -2.547 -3.128", "H -0.330 5.065 2.397", "H -0.202 3.957 3.469", "H 2.710 0.566 0.427", "H 3.185 1.665 -0.570", "H 1.551 -2.826 -1.686", "H 2.930 -2.168 -1.994"], "saddle 2": ["O 0.791 1.513 3.739", "Si 0.032 1.547 2.303", "O 0.115 3.071 1.778", "F -1.518 1.152 2.518", "O 0.651 0.496 1.221", "Si 0.655 -1.431 1.274", "O 0.599 -1.211 2.929", "O -0.786 -1.322 0.388", "O 2.045 -1.386 0.334", "O 0.664 -3.139 1.409", "O -0.674 2.489 -2.560", "P -0.202 1.146 -1.936", "O 0.990 1.338 -1.001", "O -1.402 0.551 -1.149", "O 0.176 0.266 -3.153", "O -1.087 4.085 -0.515", "O -1.150 -3.359 -1.418", "O 1.084 -1.969 -2.373", "H 1.002 0.605 4.023", "H -0.333 3.381 0.956", "H 0.575 -2.040 3.429", "H -1.025 -2.148 -0.092", "H -0.736 4.984 -0.633", "H -1.952 -3.313 -1.963", "H 0.906 -3.622 0.608", "H -0.868 3.186 -1.851", "H 0.855 0.957 0.097", "H -1.171 -0.232 -0.486", "H -2.037 4.206 -0.346", "H 2.451 -0.521 0.182", "H 0.308 -2.525 -2.126", "H -1.052 -4.297 -1.190", "H 1.535 -1.791 -1.518", "H 0.560 -0.669 -2.876"], "the products' complex": ["O -0.844 2.583 1.023", "Si 0.666 2.274 1.561", "O 0.762 1.719 3.078", "F 1.369 3.713 1.604", "O 1.460 1.274 0.557", "Si 0.414 -1.904 1.795", "O -0.042 -0.902 3.016", "O -0.791 -1.874 0.686", "O 1.834 -1.328 1.241", "O 0.603 -3.458 2.242", "O -1.816 1.685 -2.536", "P -1.050 0.503 -1.885", "O 0.433 0.682 -1.785", "O -1.702 0.341 -0.444", "O -1.480 -0.720 -2.759", "O -1.402 3.934 -1.392", "O -0.349 -2.855 -1.774", "O 2.034 -1.644 -1.676", "H -1.349 1.820 0.665", "H 0.487 0.781 3.212", "H -0.901 -1.027 3.450", "H -0.683 -2.393 -0.156", "H -1.152 3.647 -0.486", "H -0.434 -3.752 -2.135", "H 1.328 -3.704 2.837", "H -1.641 2.613 -2.119", "H 1.107 1.111 -0.369", "H -1.383 -0.469 0.061", "H -0.619 4.389 -1.743", "H 1.855 -0.363 1.028", "H 2.190 -1.685 -0.714", "H 0.613 -2.594 -1.826", "H 1.564 -0.789 -1.791", "H -1.082 -1.606 -2.464"], "saddle 3": ["O -1.396 2.399 1.751", "Si -0.056 1.644 2.255", "O -0.360 0.992 3.714", "F 1.090 2.775 2.415", "O 0.537 0.546 1.231", "Si 0.646 -1.250 1.172", "O 0.812 -1.300 2.841", "O -0.905 -1.244 0.483", "O 2.020 -1.116 0.198", "O 0.670 -3.012 0.977", "O -1.160 2.448 -2.653", "P -0.587 1.096 -2.101", "O 0.650 1.469 -1.200", "O -1.705 0.546 -1.150", "O -0.210 0.189 -3.219", "O -1.567 3.981 -0.514", "O 0.360 -3.777 -1.461", "O 1.426 -1.816 -2.394", "H -1.406 2.961 0.939", "H 0.007 0.079 3.765", "H 0.793 -2.186 3.231", "H -1.269 -2.118 0.277", "H -0.927 4.712 -0.468", "H 0.443 -3.546 -0.459", "H 1.486 -3.441 1.276", "H -1.355 3.105 -1.917", "H 0.629 1.139 -0.245", "H -1.422 -0.187 -0.496", "H -2.438 4.409 -0.492", "H 2.410 -0.229 0.184", "H 0.812 -2.850 -1.999", "H -0.589 -3.838 -1.665", "H 1.761 -1.458 -1.531", "H 0.801 -1.122 -2.745"], "intermediate 2": ["O 0.812 1.688 3.590", "Si -0.047 1.662 2.206", "O -0.017 3.166 1.615", "F -1.579 1.291 2.572", "O 0.492 0.568 1.149", "Si 0.544 -1.240 1.193", "O -1.020 -1.208 0.529", "O 0.787 -1.149 2.848", "O 1.873 -1.194 0.130", "O 0.506 -2.989 1.114", "O -1.138 2.387 -2.733", "P -0.613 1.059 -2.086", "O 0.668 1.436 -1.258", "O -1.727 0.640 -1.068", "O -0.314 0.042 -3.136", "O -1.418 4.018 -0.637", "O -0.113 -3.875 -1.384", "O 1.196 -1.905 -2.307", "H 1.100 0.799 3.868", "H -0.533 3.421 0.812", "H -1.405 -2.076 0.337", "H 0.782 -2.001 3.307", "H -1.128 4.932 -0.797", "H 0.266 -4.747 -1.580", "H 1.334 -3.423 1.364", "H -1.285 3.098 -2.038", "H 0.650 1.145 -0.285", "H -1.489 -0.124 -0.424", "H -2.357 4.094 -0.399", "H 2.311 -0.332 0.069", "H 0.632 -2.741 -2.065", "H 0.109 -3.687 -0.431", "H 1.539 -1.585 -1.406", "H 0.582 -1.172 -2.669"], "saddle 4": ["O -1.413 2.364 1.657", "Si -0.074 1.677 2.237", "O -0.406 0.979 3.658", "F 1.023 2.841 2.449", "O 0.616 0.595 1.218", "Si 0.716 -1.334 1.211", "O 0.903 -1.231 2.869", "O -0.842 -1.243 0.564", "O 2.064 -1.169 0.234", "O 0.698 -3.052 1.082", "O -1.035 2.391 -2.632", "P -0.446 1.103 -1.988", "O 0.705 1.412 -1.040", "O -1.618 0.423 -1.212", "O 0.014 0.240 -3.182", "O -1.636 3.942 -0.600", "O 0.085 -3.906 -1.493", "O 1.387 -1.715 -2.460", "H -1.427 2.935 0.852", "H 0.011 0.087 3.720", "H 0.902 -2.085 3.325", "H -1.232 -2.109 0.367", "H -1.061 4.725 -0.550", "H 0.265 -3.677 -0.549", "H 1.534 -3.494 1.292", "H -1.311 3.067 -1.931", "H 0.685 1.015 0.083", "H -1.345 -0.249 -0.490", "H -2.542 4.294 -0.609", "H 2.484 -0.297 0.221", "H 0.838 -2.517 -2.257", "H -0.881 -3.927 -1.568", "H 1.745 -1.468 -1.577", "H 0.592 -0.617 -2.902"]}, "run_times": ["search by a learned potential (OrbMol-v2) plus a model of solvation (34 atoms): 751 s on 32 vCPUs (AMD EPYC).", "convergence of saddles, with the descents to their ends, by B3LYP-D4 in C-PCM water, in PySCF, 6 runs (34 atoms): 1,381 to 2,992 s each on 16 vCPUs (AMD EPYC, Intel Xeon).", "relaxation of the lowest candidates by B3LYP-D4 in C-PCM water, in PySCF, 6 runs (34 atoms): 136 to 917 s each on 16 vCPUs (AMD EPYC, Intel Xeon).", "vibrations by B3LYP-D4 in C-PCM water, in PySCF, 18 runs (34 atoms): 613 to 1,229 s each on 32 vCPUs (AMD EPYC, Intel Xeon).", "def2-TZVPD single points in PySCF, in four functionals in SMD water, and in ωB97M-V also in C-PCM and a vacuum, 11 runs (34 atoms): 633 to 1,129 s each on 16 vCPUs (AMD EPYC, Intel Xeon).", "search by a learned potential (OrbMol-v2) plus a model of solvation, 2 runs (14 to 20 atoms): 110 to 636 s each on 16 vCPUs (Intel Xeon).", "relaxation of the lowest candidates by B3LYP-D4 in C-PCM water, in PySCF, 2 runs (14 to 20 atoms): 182 to 283 s each on 8 vCPUs (AMD EPYC).", "vibrations by B3LYP-D4 in C-PCM water, in PySCF, 2 runs (14 to 20 atoms): 184 to 343 s each on 16 vCPUs (AMD EPYC).", "search by a learned potential (OrbMol-v2) plus a model of solvation, 3 runs (3 to 9 atoms): 10 to 208 s each on 4 vCPUs (AMD EPYC).", "relaxation of the lowest candidates by B3LYP-D4 in C-PCM water, in PySCF, 3 runs (3 to 9 atoms): 17 to 61 s each on 4 vCPUs (AMD EPYC).", "vibrations by B3LYP-D4 in C-PCM water, in PySCF, 3 runs (3 to 9 atoms): 7 to 67 s each on 4 vCPUs (AMD EPYC).", "ωB97M-V/def2-QZVPPD single point in SMD water, in PySCF, 8 runs (34 atoms): 307 to 717 s each on 32 vCPUs (AMD EPYC).", "def2-TZVPD single points in PySCF, in four functionals in SMD water, and in ωB97M-V also in C-PCM and a vacuum, 5 runs (3 to 20 atoms): 18 to 464 s each on 4 vCPUs (AMD EPYC, Intel Xeon).", "ωB97M-V/def2-QZVPPD single point in SMD water, in PySCF (14 atoms): 176 s on 4 vCPUs (AMD EPYC).", "ωB97M-V/def2-QZVPPD single point in SMD water, in PySCF (20 atoms): 187 s on 8 vCPUs (AMD EPYC)."]}